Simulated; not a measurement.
{"formula": "La2Ni4PdAs3", "space_group": "P-4m2", "property": "optical response and colour of a metal", "method": {"name": "r²SCAN", "program": "dft", "known_error": "In our tests on 21 metals, its reflectance near 633 nm missed the measured one by 4 percentage points in the median, but by 19 to 28 in copper, TiN and AuAl₂, and in an earlier test by 38 in VN."}, "notes": ["The spectrum is that of independent particles, without local fields or spin–orbit coupling. The free electrons' damping isn't calculated, but taken as 0.1 eV. The transitions between bands are smeared by 0.1 eV, and their lifetimes, which would smooth peaks and dips, are left out.", "A reflectance is a flat surface's at normal incidence, and the colour is that of its mirror reflection in daylight. They and ε are means over polarisations. The film is free-standing and has that mean ε, and the sunlight is AM1.5G. The sphere is far smaller than the wavelength, and a value for a range is a mean over photon energy.", "r²SCAN misplaces the f levels of La, so the transitions from or to them are unreliable.", "The lowest plasmon is taken as the first energy at which ε₁ rises through zero with an ε₂ under 2, or under 5 if that zero is sharp. The strongest peak of energy loss can lie far higher. Over 8 eV ε₁ often grazes zero, so the plasmon can be many eV wide, and another zero could have counted. Its energy hasn't been tested against measurement."], "values": {"unscreened_plasma_energy_of_free_electrons_eV": 3.04, "least_unscreened_plasma_energy_over_polarisations_eV": 1.73, "polarisation_of_plasmon_and_onset": "across c", "lowest_plasmon_eV": 14.54, "interband_onset_eV": null, "reflectance_percent": {"450 nm": 44, "550 nm": 46, "633 nm": 49, "650 nm": 50}, "permittivity_at_633_nm": {"ε1": 0.82, "ε2": 16}, "interband_ε2": {"0.5 eV": 50, "0.75 eV": 24, "1 eV": 21, "1.25 eV": 20, "1.5 eV": 26, "2 eV": 15, "3 eV": 10, "5 eV": 7.5}, "colour_CIELAB": {"L*": 74, "a*": 1, "b*": 3, "C*": 3}, "sunlight_absorbed_by_an_opaque_piece_percent": 49, "daylight_through_a_10_nm_film_percent": 31, "width_of_hyperbolic_range_eV": 0.0, "absorption_of_a_small_sphere_in_water_um2_per_um3": {"400 to 700 nm": 18, "700 to 1350 nm": 5.8}, "mean_interband_ε2_from_800_to_2500_nm": 25}, "structure": {"cell": {"a": 4.18, "c": 9.722}, "sites": [["La", "2g", 0, 0.5, 0.2485], ["Ni", "1a", 0, 0, 0], ["Ni", "1b", 0.5, 0.5, 0], ["Ni", "2g", 0, 0.5, 0.6326], ["Pd", "1c", 0.5, 0.5, 0.5], ["As", "1d", 0, 0, 0.5], ["As", "2g", 0, 0.5, 0.8742]], "relaxed_in": "r²SCAN", "starting_structure": "a calculated one from the Alexandria database"}, "ground_state": {"method": "r²SCAN", "program": "dft", "energy_above_hull_meV_per_atom": 64, "magnetic_order": "none"}, "notes_on_the_results": {"notes": ["The free electrons' plasma energy is 3.04 eV (3.5 across c and 1.7 along c). The plasmon is given for light polarised across c, where the crystal conducts best. That polarisation's ε₁ first rises through zero at 0.96 eV, but with an ε₂ of 19 that is too damped to count as a plasmon. The lowest zero that is sharp, or has little loss, is the plasmon at 14.54 eV.", "Up to 8 eV, the mean ε₂ of the transitions between bands has a local peak of 9.2 at 6.2 eV. For light polarised across c, the ε₂ of the transitions between bands is already over 1 at 0.3 eV, the lowest energy that is looked at, so no onset is given. A clear window, in which it stays under 1 just above the plasmon, is looked for only where the plasmon lies under 5 eV.", "At 633 nm, by axis, ε is 1.5 + 18i across c and −0.64 + 11i along c. Depending on the polarisation, it reflects 50% across c and 45% along c, a contrast of 5 points.", "The absorption of a small sphere of it in water has no strong, clear peak between 0.5 and 5 eV, but rises to 52 μm² per μm³ by 5 eV. The sphere's plasmon needs ε₁ near −3.5 and a small ε₂.", "From 1.45 eV to 1.98 eV, ε₁ is negative for one polarisation and positive for another, and that is the widest of several such stretches. But to count as hyperbolic it has to be larger in size than ε₂ in both, and no such range is 0.05 eV wide. Within that stretch it comes nearest at 1.54 eV, where ε is 5.2 + 25i across c and −5.4 + 26i along c."]}, "run_times": {"this_property": ["r²SCAN single point with independent-particle optics (10 atoms, 384 k-points, 192-point k-mesh for the optics, 181 bands, k·p interpolation between the k-points): 2.4 min on 4 vCPUs (AMD EPYC)."]}}